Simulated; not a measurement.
{"formula": "Sr2GeO4", "space_group": "I4/mmm", "property": "refractive index and optical absorption", "method": {"name": "r²SCAN by independent particles, moved to HSE06's gap, without excitons, local fields, phonons or spin–orbit coupling", "program": "dft", "known_error": "In our tests on 54 crystals with direct gaps over 1.2 eV, it missed the refractive index measured below the gap by 3% on average, while Abbe numbers were about a quarter too high, and absorption near the edge was often only half the measured."}, "notes": ["The remaining notes are on the crystal's structure and ground state.", "The gap in r²SCAN is typically 20 to 30% too narrow, by our tests."], "structure": {"cell": {"a": 3.835, "c": 12.348}, "sites": [["Sr", "4e", 0, 0, 0.3557], ["Ge", "2a", 0, 0, 0], ["O", "4c", 0, 0.5, 0], ["O", "4e", 0, 0, 0.1536]], "relaxed_in": "r²SCAN", "starting_structure": "a calculated one from the Open Quantum Materials Database"}, "values": {"refractive_index_at_long_wavelengths": 1.88, "electronic_permittivity": 3.54, "refractive_index_at_589_nm": 1.91, "refractive_index_at_589_nm_by_polarisation": {"across c": 1.9, "along c": 1.92}, "birefringence_at_long_wavelengths": 0.019, "birefringence_at_589_nm": 0.021, "abbe_number": 45, "onset_of_direct_absorption_at_1_per_μm_eV": 5.04, "onset_above_band_gap_eV": 0.44, "onset_of_direct_absorption_at_10_per_μm_eV": 5.61, "direct_absorption_at_589_nm_per_μm": 0, "efficiency_of_an_ideal_solar_cell_0.5_μm_thick_by_direct_absorption_percent": 0.0}, "ground_state": {"method": "r²SCAN", "program": "dft", "energy_above_hull_meV_per_atom": 75, "magnetic_order": "none"}, "notes_on_the_results": {"notes": ["Every transition is moved up by 1.04 eV, which makes the least direct gap 5.00 eV, as in HSE06. The band gap in HSE06 is 4.59 eV, and without phonons nothing is absorbed between the two.", "The transition across r²SCAN's least direct gap, at Γ, is allowed: its Kane energy 2|p|²/m is 2.96 eV, as a mean over polarisations (4.4 across c and 0.00 along c). That is summed over the 2 transitions within about 0.03 eV of the lowest.", "Some polarisation reaches 1 per μm at 5.02 eV, and at 5.24 eV all of them do, a spread of 0.22 eV. By axis, it is first reached at 5.02 eV across c and 5.24 eV along c.", "Up to 12 eV, the mean ε₂, smoothed by 0.1 eV, has peaks of 3.9 at 8.2 eV and 5.4 at 10.8 eV.", "The onsets share the error of HSE06's gap. In our tests on crystals other than halides to which it gave 4 to 6 eV, HSE06 missed 14 measured band gaps by 0.4 eV on average, nearly always too narrow, and 28 edges of absorption by as much, either way.", "The remaining notes are on the crystal's structure and ground state.", "The crystal lies 75 meV per atom above another structure of this formula, one from the Materials Project in space group Pna2_1."]}, "run_times": {"this_property": ["HSE06 single point with band energies (7 atoms, 75 k-points, bands at 5 k-points): 8 s on 16 vCPUs (AMD EPYC).", "r²SCAN single point with independent-particle optics (7 atoms, 200 k-points, 100-point k-mesh for the optics, 60 bands, k·p interpolation between the k-points): 29 s on 4 vCPUs (AMD EPYC).", "r²SCAN single point with independent-particle optics (7 atoms, 200 k-points, 1 k-point for the optics, 23 empty bands): 7 s on 4 vCPUs (AMD EPYC).", "Together these used 4.5 vCPU-minutes."]}}